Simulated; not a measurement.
{"film": "amorphous In–Zn oxide (In:Zn = 1:2)", "defect": "one H in an oxygen vacancy", "method": "Plane-wave PAW DFT in VASP 6.6.1, with the potentials In_d, Ga_d_GW, Zn, O and H, at 450 eV, in a periodic amorphous cell of about 72 metal atoms, made self-consistent at the one k-point (¼, ¼, ¼). Each run begins with a rough one in PBEsol, which in a charged cell gives a BRMIX warning, as it starts from neutral atoms. Every run is a single point at a structure that r²SCAN relaxed in our DFT code, in a cell that a learned potential had quenched. A defect's structure is a minimum from a search about one site. It needn't be the lowest there, nor its charge the stable one. The cell has one defect for about 100 O, and a uniform background cancels any charge. Its O are matched to the perfect film's by the least movement, which also names any vacant site, and a distance from the defect is from the nearest of that site and its H. r²SCAN and LAK are meta-GGAs, and HSE06 is a screened hybrid. A quadrupole coupling, as NMR sees it, is C_Q = eQV_zz/h, where V_zz is the largest principal value in size of the electric field gradient at the nucleus, with the atoms at rest and no spin. η is that tensor's asymmetry, from 0 to 1, and near 1 the sign of C_Q means little. Q is 2.85783 for ²H, −25.58 for ¹⁷O, 772 for ¹¹⁵In, 107 for ⁷¹Ga and 122 for ⁶⁷Zn, in mb (Pyykkö, Mol. Phys. 116, 1328, 2018), the last good to 8%. The cores are frozen, so their polarisation is left out. The atoms described are any H, any hydroxyl's O, the nearest metal to any H on metal and, where electrons are trapped, the nearby metal or pair of metals whose spheres gain most s electrons in r²SCAN. Beside an H, those must also match the metals that hold the electrons in our DFT code. If that leaves no O or no metal, the most changed one is added, which is that within 4 Å whose 1s level the defect moves most, up or down. In, Ga and Zn count as bonded to O within 2.65, 2.35 and 2.5 Å, and to H within 2.45, 2.2 and 2.25, and H to O within 1.3.", "film's_making": "The film is modelled by 7 cubic, periodic and stoichiometric cells of 156 atoms, with no surface and no hydrogen of their own. A learned potential cooled each from a melt, at 10 K/ps from 1,900 to 700 K, at no pressure. 1 more of this film's cells was dropped for beginning to crystallise. r²SCAN relaxed the cells to zero pressure, though a cube keeps a shear stress of about 1 GPa, and aged them: it put a vacancy (neutral, and +2) or a proton at each O, or a hydride beside each metal atom, relaxed, undid that and relaxed again, and kept any form that was over 0.04 eV lower with no O–O or metal–metal bond. A wider search can still find lower ones. A sputtered or ALD film isn't made so, and its structure may differ.", "known_errors": "Against PySCF's r²SCAN with all electrons in 11 small molecules, the gradients at In, Ga and Zn were on average 10 to 12% too small with the usual potentials, and 2 to 4% with semicore ones, which free the next s and p shells. With either they were about 4% too small at O, and 3% too large at H. In four cells of amorphous InGaZnO₄, semicore potentials raised In's by 10%, Ga's by 9% and Zn's by 4%. No value here is corrected for that. In five defects' cells with the usual potentials, a cutoff of 600 eV or four k-points moved an element's in r²SCAN by under 1% on average. No larger cell was tried, and no second code has repeated a film.", "lab_check": "Against seven measured couplings of Zn, Ga and O in crystalline oxides and hydroxides, r²SCAN's median miss was 20%, which misses our bar of 15%, LAK's 20% and HSE06's 18%. r²SCAN's were 20 to 26% too small at three Ga, 43% at the one Zn, and up to 17% too large at three O. With semicore potentials, which we tried afterwards, its median miss was 18%. We found none at In or H, or in a film.", "series": "Quadrupole couplings: single H atoms in oxygen vacancies in amorphous In–Zn oxide (In:Zn = 1:2)", "cell": {"name": "cell 3, site 97", "atoms_with_no_defect": "In24 Zn48 O84", "side_Å": 12.44, "film's_density_g/cm³": 6.17}, "charge": "+1", "hydrogen_is": "H on metal", "metals_about_the_vacant_site_in_the_perfect_film": "In2Zn2", "atoms_within_4_Å_of_the_defect_or_described_below,_by_their_numbers_in_this_cell,_xyz_in_Å": "the vacant site: -0.70 -0.41 0.16; H 155: 0.00 0.00 0.00; O 118: -2.45 -0.45 0.19; In 12: 1.72 -0.77 0.21; Zn 59: -1.38 -1.06 1.86; In 21: -1.34 1.29 -0.55; Zn 28: -2.05 -1.32 -1.50; O 139: 0.51 -1.79 1.78; O 78: 0.78 2.10 -1.48; O 121: 2.26 1.20 1.16; O 119: -1.27 0.17 -2.53; O 148: 2.15 -0.24 -1.82; Zn 42: 0.64 0.42 -2.74; O 103: -0.89 2.45 1.18; O 128: -1.27 -3.07 -1.13; O 73: 1.54 -2.71 -0.72; In 11: 1.19 3.01 0.59; O 115: -2.21 0.36 3.05; Zn 55: 0.88 -3.55 0.96; Zn 43: 2.79 1.64 -1.83; Zn 48: 2.03 0.96 3.06; Zn 37: -4.49 -0.26 -0.09; O 108: -1.35 -2.18 3.61; Zn 24: -1.39 2.15 3.08; O 93: -2.19 2.89 -1.62; In 5: 0.47 -3.20 -2.43", "about_this_form": ["The perfect film here is a lower form of the cell, to which the search for this defect led."], "nuclei": [{"nucleus": "²H of atom 155", "is": "an H on metal", "neighbours_(and_how_many_O_each_metal_has)": "In at 1.90 Å (5 O), In at 1.94 Å (5 O); nearest O at 2.50 and 2.58 Å", "C_Q_MHz": {"r²SCAN": 0.064, "LAK": 0.066, "HSE06": 0.066}, "η": {"r²SCAN": 0.09, "LAK": 0.1, "HSE06": 0.09}}, {"nucleus": "¹⁷O of atom 118", "is": "the most changed O within 4 Å", "neighbours_(and_how_many_O_each_metal_has)": "Zn at 1.94 Å (4 O), Zn at 2.06 Å (4 O), Zn at 2.07 Å (4 O), In at 2.19 Å (5 O)", "from_the_defect_Å": 1.76, "in_the_perfect_film": "Zn at 1.95 Å (5 O), Zn at 1.96 Å (4 O), In at 2.09 Å (5 O), In at 2.34 Å (6 O)", "moved_from_there_Å": 1.74, "in_the_perfect_film_in_r²SCAN": {"C_Q_MHz": 1.75, "η": 0.93}, "C_Q_MHz": {"r²SCAN": 2.35, "LAK": 2.33, "HSE06": 2.41}, "η": {"r²SCAN": 0.91, "LAK": 0.88, "HSE06": 0.87}}, {"nucleus": "¹¹⁵In of atom 12", "is": "the nearest metal to an H on metal", "neighbours": "O at 2.14, 2.16, 2.20, 2.23 and 2.25 Å; H at 1.90 Å; nearest metal Zn at 3.00 Å", "from_the_defect_Å": 1.9, "in_the_perfect_film": "O at 2.12, 2.14, 2.17, 2.20, 2.26 and 2.33 Å; nearest metal Zn at 2.98 Å", "moved_from_there_Å": 0.21, "in_the_perfect_film_in_r²SCAN": {"C_Q_MHz": 173, "η": 0.1}, "C_Q_MHz": {"r²SCAN": -69, "LAK": -69, "HSE06": -70}, "η": {"r²SCAN": 0.67, "LAK": 0.64, "HSE06": 0.68}}], "other_atoms_within_4_Å": {"columns": "the atom (and its neighbours), its distance from the defect in Å, C_Q in MHz in the perfect film in r²SCAN, the same here in r²SCAN, LAK and HSE06, and η here in r²SCAN", "rows": ["Zn 59 (4 O) 1.94 45.4 31.2 31.9 31.4 0.27", "In 21 (5 O and 1 H, was 5 O) 1.94 271 239 236 249 0.69", "Zn 28 (4 O, was 5 O) 2.33 -23.3 20.0 20.4 20.3 0.36", "O 139 (In2Zn2) 2.44 2.57 -1.59 -1.54 -1.67 0.89", "O 78 (In3Zn2) 2.69 1.28 2.12 2.08 2.15 0.35", "O 121 (In2Zn2) 2.81 2.50 -2.20 -2.05 -2.38 0.90", "O 119 (InZn3, was Zn4) 2.81 4.26 -2.46 -2.34 -2.53 0.21", "O 148 (InZn3) 2.82 1.31 1.56 1.49 1.61 0.80", "Zn 42 (4 O) 2.85 -24.5 29.4 29.9 29.9 0.73", "O 103 (In2Zn2) 2.86 1.98 2.14 2.08 2.25 0.98", "O 128 (In2Zn2) 3.01 2.83 2.21 2.18 2.19 0.79", "O 73 (In2Zn2, was In2Zn3) 3.20 2.78 2.85 2.71 3.00 0.56", "In 11 (6 O) 3.29 183 141 140 147 0.45", "O 115 (In2Zn2) 3.35 -1.13 -0.95 -0.94 -1.00 0.63", "Zn 55 (4 O) 3.59 -16.8 -15.6 -15.9 -16.3 0.59", "Zn 43 (4 O, was 5 O) 3.71 10.5 14.1 14.5 14.5 0.39", "Zn 48 (4 O) 3.80 32.2 29.6 30.2 29.8 0.36", "Zn 37 (4 O) 3.80 15.5 25.2 25.6 25.5 0.41", "O 108 (In2Zn2) 3.92 -1.11 -1.39 -1.31 -1.48 0.26", "Zn 24 (4 O) 3.94 -11.3 -11.4 -11.6 -11.8 0.91", "O 93 (In4) 3.97 2.28 3.36 3.13 3.57 0.44", "In 5 (5 O) 3.98 280 249 248 267 0.38"]}, "run_times": ["r²SCAN ground state, with core levels and field gradients, in VASP, 2 runs (156 atoms): 520 to 653 s each on 16 vCPUs (AMD EPYC).", "LAK ground state, with core levels and field gradients, in VASP (156 atoms): 333 s on 16 vCPUs (AMD EPYC).", "HSE06 ground state, with core levels and field gradients, in VASP (156 atoms): 2,548 s on 16 vCPUs (AMD EPYC)."]}